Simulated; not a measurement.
{"formula": "NaBaSc(BO3)2", "space_group": "R-3", "property": "effective masses", "method": {"name": "r²SCAN without spin–orbit coupling or phonons, as the bare bands' conductivity masses, averaged over each edge's carriers at 300 K", "program": "The DFT code and BoltzTraP2 26.3.1", "known_error": "In our tests against HSE06 with spin–orbit coupling, r²SCAN's mean masses were 8% off for the electrons of 12 semiconductors and 13% off for the holes of nine, which were mostly too light."}, "notes": ["A carrier's mass is the harmonic mean over directions.", "The distance to the next band is the least at one k-point, among the states within 0.1 eV of the edge.", "Values are capped at 50 mₑ. A heavier mass is only rough, and the interpolation's noise can make it far too light.", "The remaining notes are on the crystal's structure and ground state.", "The gap in r²SCAN is typically 20 to 30% too narrow, by our tests."], "values": {"electron_mass_mₑ": 2.3, "electron_masses_by_direction_mₑ": {"in the ab plane": 1.6, "along c": 22}, "electron_density_of_states_mass_mₑ": 2.2, "effective_density_of_conduction_states_at_300_K_per_cm3": 7.9e+19, "conduction_bottom_at": "Γ", "distance_to_the_next_conduction_band_eV": 0.47, "hole_mass_mₑ": 2.1, "hole_masses_by_direction_mₑ": {"in the ab plane": 1.4, "along c": "over 50"}, "hole_density_of_states_mass_mₑ": 2.7, "effective_density_of_valence_states_at_300_K_per_cm3": 1.1e+20, "valence_top_at": "Γ", "distance_to_the_next_valence_band_eV": 0.01}, "structure": {"cell": {"a": 5.242, "c": 34.639}, "sites": [["Na", "6c", 0, 0, 0.1235], ["Ba", "6c", 0, 0, 0.3969], ["Sc", "3a", 0, 0, 0], ["Sc", "3b", 0, 0, 0.5], ["B", "6c", 0, 0, 0.204], ["B", "6c", 0, 0, 0.2972], ["O", "18f", 0.0311, 0.5152, 0.37], ["O", "18f", 0.0336, 0.4703, 0.8702]], "relaxed_in": "r²SCAN", "starting_structure": "a calculated one from the Materials Project"}, "ground_state": {"method": "r²SCAN", "program": "dft", "energy_above_hull_meV_per_atom": 0, "magnetic_order": "none"}, "notes_on_the_results": {"notes": ["Holes, whose edge lies at Γ: 1.45 mₑ in the ab plane and 52 along c, with a harmonic mean of 2.15. Their density-of-states mass, with all bands and valleys, is 2.68 mₑ. At the edge's own wavevector, the next band lies 0.07 eV lower. Among the states within 0.1 eV of the edge, that vertical distance falls to about 0.01 eV."]}, "run_times": {"this_property": ["r²SCAN single point with band energies, 5 runs (22 atoms, 49 k-points): from 7 s (bands at 42 k-points) to 20 s (bands at 320 k-points) on 16 vCPUs, summing to 62 s.", "BoltzTraP2, band interpolation and Boltzmann transport (22 atoms, 6 bands, 165 irreducible k-points): 5 s on 4 vCPUs (AMD EPYC).", "Together these used 17 vCPU-minutes."]}}